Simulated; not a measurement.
{"formula": "Ba2CaSnS4", "space_group": "P2/m", "property": "refractive index and optical absorption", "method": {"name": "r²SCAN+rVV10 by independent particles, moved to HSE06's gap, without excitons, local fields, phonons or spin–orbit coupling", "program": "dft", "known_error": "In our tests on 54 crystals with direct gaps over 1.2 eV, it missed the refractive index measured below the gap by 3% on average, while Abbe numbers were about a quarter too high, and absorption near the edge was often only half the measured."}, "notes": ["The onsets share the error of HSE06's gap. In our tests on 150 semiconductors to which it gave 1 to 4 eV, HSE06 missed the measured gap by 0.3 eV on average, and was up to about 1 eV too narrow in ionic ones.", "Coordinates of k are in the reciprocal axes of the conventional cell.", "The remaining notes are on the crystal's structure and ground state.", "The gap in r²SCAN+rVV10 is typically 20 to 30% too narrow, by our tests."], "structure": {"cell": {"a": 7.408, "b": 4.292, "c": 7.477, "beta": 109.38}, "sites": [["Ba", "1a", 0, 0, 0], ["Ba", "1f", 0, 0.5, 0.5], ["Ca", "1e", 0.5, 0.5, 0], ["Sn", "1g", 0.5, 0, 0.5], ["S", "2m", 0.2748, 0, 0.7629], ["S", "2n", 0.2722, 0.5, 0.2517]], "relaxed_in": "r²SCAN+rVV10", "starting_structure": "a calculated one from the Alexandria database"}, "values": {"refractive_index_at_long_wavelengths": 2.46, "electronic_permittivity": 6.07, "refractive_index_at_589_nm": 2.66, "refractive_index_at_589_nm_by_polarisation": {"at 9° from a": 2.64, "along b": 2.68, "nearly perpendicular to the ab plane": 2.68}, "birefringence_at_long_wavelengths": 0.043, "birefringence_at_589_nm": 0.044, "abbe_number": null, "onset_of_direct_absorption_at_1_per_μm_eV": 2.71, "onset_above_band_gap_eV": 0.58, "onset_of_direct_absorption_at_10_per_μm_eV": 3.22, "direct_absorption_at_589_nm_per_μm": 0, "efficiency_of_an_ideal_solar_cell_0.5_μm_thick_by_direct_absorption_percent": 7.2}, "ground_state": {"method": "r²SCAN+rVV10", "program": "dft", "energy_above_hull_meV_per_atom": 99, "magnetic_order": "none"}, "notes_on_the_results": {"notes": ["Every transition is moved up by 0.41 eV, which makes the least direct gap 2.53 eV, as in HSE06. The band gap in HSE06 is 2.13 eV, and without phonons nothing is absorbed between the two.", "The transition across r²SCAN+rVV10's least direct gap, at the zone-boundary point k = (0.5, 0, 0), is weak: its Kane energy 2|p|²/m is 0.51 eV, as a mean over polarisations. The first transition at that point whose mean Kane energy is 1 eV or more lies 1.12 eV higher.", "Some polarisation reaches 1 per μm at 2.60 eV, and at 2.79 eV all of them do, a spread of 0.19 eV. The first polarisation lies at 39° from a and the last at 28° from c, 82° apart.", "Up to 10 eV, the mean ε₂, smoothed by 0.1 eV, has a peak of 9.8 at 5.0 eV.", "The mean index rises by 0.2137 from 656 to 486 nm, for an Abbe number of 7.8, which doesn't count, since the crystal absorbs at or near those wavelengths.", "Sunlight (AM1.5G) offers 11.9 mA/cm² above the band gap of 2.13 eV, of which a film 500 nm thick on a mirror, with no reflection at its front, absorbs 4.4 by direct transitions. With only the radiative loss of a perfect absorber with that gap, a film's efficiency would be 7.2%. With so indirect a gap a real film also absorbs with a phonon's help, as silicon does, and could be far more efficient."]}, "run_times": {"this_property": ["HSE06 single point with band energies (8 atoms, 48 k-points, bands at 7 k-points): 16 s on 16 vCPUs (AMD EPYC).", "r²SCAN+rVV10 single point with independent-particle optics (8 atoms, 80 k-points, 90 bands, k·p interpolation between the k-points): 60 s on 4 vCPUs (AMD EPYC).", "r²SCAN+rVV10 single point with independent-particle optics (8 atoms, 80 k-points, 1 k-point for the optics, 31 empty bands): 21 s on 4 vCPUs (AMD EPYC).", "Together these used 9.7 vCPU-minutes."]}}